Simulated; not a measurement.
{"formula": "Sr3LaBiCu2HgO10", "space_group": "P1", "property": "relaxed structure and formation energy", "method": {"name": "r²SCAN+U (U = 3 eV on Cu)", "program": "dft", "known_error": "On oxides, oxysalts and halides of mono- and divalent Cu in our tests, each left out of the fit of its elements' energies, it missed measured formation enthalpies by 0.02 eV per atom on average. Its competing phases and elements may have used any of our builds. Put on one zero, their energies agreed within 0.13 meV per atom in nine of ten, but about one magnetic run in fifty ended in another state."}, "notes": ["The values with spin–orbit coupling rest on a further run, with no atom moved and the spins started along c. All the others leave it out. In our tests on four compounds of Pb, formation energies lay 0.12 eV per atom below measured enthalpies on average without the coupling, and 0.03 below with it.", "The hull is built from a list of measured and predicted phases of these elements, in the same method. Most of those were relaxed by a learned potential and then loosely by DFT, which in a few left the potential's cell as it was.", "The energies of the metals with a U, and of O₂, F₂ and Cl₂, each have a shift that is fitted to measured formation enthalpies.", "A label such as Sr1 counts that element's sites, in the structure's order.", "r²SCAN+U can choose the wrong magnetic order, or give one to a crystal that really has none."], "caution": "Some of these results are doubtful; see the notes after them.", "structure": {"cell": {"a": 3.73, "b": 7.691, "c": 9.685, "alpha": 66.66, "beta": 89.94, "gamma": 89.96}, "sites": [["Sr", "1a", 0, 0, 0], ["Sr", "1a", 0.0001, 0.187, 0.6016], ["Sr", "1a", 1.0001, 0.703, 0.5966], ["La", "1a", 0.9986, 0.492, -0.002], ["Bi", "1a", 0.5308, 0.5943, 0.3031], ["Cu", "1a", 0.4994, 0.3476, 0.7916], ["Cu", "1a", 0.4994, 0.8446, 0.805], ["Hg", "1a", 0.4992, 0.0976, 0.3044], ["O", "1a", 0.4961, 0.2261, 0.0789], ["O", "1a", 0.4942, 0.7006, 0.0711], ["O", "1a", 0.4978, 0.9743, 0.5287], ["O", "1a", 0.4951, 0.4788, 0.5345], ["O", "1a", 0.4999, 0.0942, 0.8007], ["O", "1a", 0.4996, 0.589, 0.8132], ["O", "1a", 0.9805, 0.4127, 0.2983], ["O", "1a", 0.9826, 0.7771, 0.2988], ["O", "1a", 0.9993, 0.8308, 0.8129], ["O", "1a", 0.9994, 0.3489, 0.8072]], "relaxed_in": "r²SCAN+U (U = 3 eV on Cu)", "before_relaxation": {"source": "a calculated one from the Materials Project", "space_group": "P1", "cell": {"a": 3.828, "b": 7.74, "c": 9.581, "alpha": 66.26, "beta": 89.79, "gamma": 89.8}, "sites": [["Sr", "1a", 0, 0, 0], ["Sr", "1a", 0.0007, 0.1948, 0.5994], ["Sr", "1a", 0.9992, 0.7017, 0.5954], ["La", "1a", 0.9976, 0.4967, 0.0001], ["Bi", "1a", 0.5397, 0.6003, 0.3016], ["Cu", "1a", 0.4998, 0.3485, 0.7953], ["Cu", "1a", 0.4995, 0.8432, 0.8097], ["Hg", "1a", 0.5021, 0.0956, 0.3054], ["O", "1a", 0.4926, 0.2312, 0.0727], ["O", "1a", 0.4943, 0.7146, 0.0508], ["O", "1a", 0.4938, 0.9671, 0.5373], ["O", "1a", 0.4964, 0.4755, 0.5474], ["O", "1a", 0.501, 0.0994, 0.7958], ["O", "1a", 0.5006, 0.5873, 0.8179], ["O", "1a", 0.9636, 0.4143, 0.2906], ["O", "1a", 0.9731, 0.7831, 0.2966], ["O", "1a", 0.9994, 0.8349, 0.8119], ["O", "1a", 0.9998, 0.3518, 0.8033]]}}, "values": {"formation_energy_eV_per_atom": -2.085, "energy_above_hull_meV_per_atom": 14, "band_gap_eV": 0.0, "states_at_fermi_level_per_eV_per_atom": 0.1, "unenhanced_sommerfeld_coefficient_mJ_per_K2_per_mol_of_atoms": 0.25, "density_g_per_cm3": 7.15, "volume_Å3_per_atom": 14.17, "magnetic_order": "antiferromagnetic", "kind_of_order_is_decided_in_this_method": true, "net_moment_μB_per_formula_unit": 0.0, "formation_energy_with_spin_orbit_eV_per_atom": -2.063, "band_gap_with_spin_orbit_eV": 0.0, "states_at_fermi_level_with_spin_orbit_per_eV_per_atom": 0.1, "dimensions_of_bonding": 3, "is_polar": true, "nearest_neighbours_Å": {"Cu–O": 1.87, "Hg–O": 2.0, "Bi–O": 2.06, "La–O": 2.48, "Sr–O": 2.57}, "neighbours": {"Sr1, Sr2 and Sr3": "9 O at 2.57 to 2.86 Å", "La": "9 O at 2.48 to 2.74 Å", "Bi": "6 O (4 at 2.06 to 2.19 and 2 at 2.47 to 2.49 Å)", "Cu1 and Cu2": "6 O (4 at 1.87 to 1.95 and 2 at 2.29 to 2.56 Å) [CuO₆ octahedron, uneven bonds, angles 81 to 95°]", "Hg": "2 O at 2.00 and 2.01 Å (179° apart) [3 more O at 3.00 to 3.08 Å]", "O1": "1 Hg at 2.01 Å, 1 Cu at 2.56 Å, 2 La at 2.64 and 2.65 Å and 2 Sr at 2.84 and 2.86 Å", "O2": "1 Bi at 2.07 Å, 1 Cu at 2.37 Å (Bi–O–Cu 174°), 2 La at 2.72 and 2.74 Å and 2 Sr at 2.81 and 2.84 Å", "O3": "1 Hg at 2.00 Å, 1 Cu at 2.46 Å and 4 Sr at 2.67 to 2.76 Å", "O4": "1 Bi at 2.06 Å, 1 Cu at 2.29 Å (Bi–O–Cu 176°) and 4 Sr (1 at 2.75, 2 at 2.78 and 1 at 2.80 Å)", "O5": "2 Cu at 1.90 and 1.92 Å (179° apart) and 4 Sr at 2.57 Å", "O6": "2 Cu at 1.93 and 1.95 Å (172° apart), 2 La at 2.48 and 2.49 Å and 2 Sr at 2.68 Å", "O7": "2 Bi at 2.19 and 2.49 Å, 1 La at 2.73 Å and 1 Sr at 2.76 Å", "O8": "2 Bi at 2.18 and 2.47 Å and 2 Sr at 2.71 and 2.72 Å", "O9 and O10": "2 Cu at 1.87 Å (170 to 174° apart), 1 La at 2.50 to 2.51 Å and 3 Sr at 2.59 to 2.74 Å"}, "shortest_distances_of_other_pairs_Å": {"Sr–Cu": 3.19, "La–Cu": 3.21, "Sr–Sr": 3.54, "Sr–La": 3.57, "Sr–Bi": 3.71, "Sr–Hg": 3.71, "La–La": 3.73, "Bi–Bi": 3.73, "Cu–Cu": 3.73, "Hg–Hg": 3.73, "La–Bi": 3.77, "La–Hg": 3.79, "Bi–Hg": 3.82}, "lowest_mixture_of_other_formulas": [{"formula": "Sr2LaBiO6", "space_group": "P2_1/c", "share_of_atoms": 0.556, "formation_energy_eV_per_atom": -2.683, "structure_is_from": "the Materials Project"}, {"formula": "CuO", "space_group": "C2/c", "share_of_atoms": 0.222, "formation_energy_eV_per_atom": -0.813, "structure_is_from": "the Materials Project"}, {"formula": "SrHgO2", "space_group": "R-3m", "share_of_atoms": 0.222, "formation_energy_eV_per_atom": -1.924, "structure_is_from": "the Materials Project"}], "energy_above_that_mixture_meV_per_atom": 14}, "notes_on_the_results": {"notes": ["DFT reaches this structure both by itself and after a learned potential has taken the relaxation's first steps. No distortion of lower symmetry was looked for, except any that an order of spins or orbitals brings, so the crystal may be unstable against one.", "The states at the Fermi level are averaged over about 0.1 eV. Its bands overlap so little that this average may be what gives it most of them, so they and the Sommerfeld coefficient are only rough.", "Through its 9 O, Sr1 shares faces with 3 Sr, 2 La and 4 Cu, edges with 2 Bi, and corners with 5 Sr and 4 La. Through its 9 O, Sr2 shares faces with 5 Sr and 4 Cu, edges with 2 Bi, and corners with 6 Sr and 3 La. Through its 9 O, Sr3 shares faces with 4 Sr, 1 La and 4 Cu, edges with 2 Bi, and corners with 7 Sr and 2 La. Through its 9 O, La shares faces with 3 Sr, 2 La and 4 Cu, edges with 2 Bi, and corners with 9 Sr. Through its 6 O, Bi shares edges with 6 Sr, 2 La and 2 Bi, and corners with 2 Cu. Through its 6 O, each Cu shares faces with 6 Sr and 2 La, and corners with 1 Bi and 4 Cu (Cu–O–Cu 170 to 179°). That count leaves out Hg.", "The formation energy is relative to fcc Sr (ferromagnetic in r²SCAN, unlike the real metal; the moments lower that metal by about 8 meV per Sr atom), double hcp La, rhombohedral Bi, Cu's fitted energy, solid Hg and O₂'s fitted energy.", "Learned potentials relaxed some other structures of this formula and put them higher, and DFT didn't calculate them, so one may still be lower.", "Occupations of the d shells' natural orbitals, out of 1 for each spin, with U = 3 eV on Cu: Cu1, majority 1.00 × 2, 0.99, 0.97, 0.96 and minority 1.00 × 3, 0.94, 0.45; Cu2, majority 1.00 × 3, 0.97, 0.94 and minority 1.00 × 3, 0.95, 0.46.", "The electrons with a U may settle in several states, and this is the lowest that a search found in this cell.", "It has no gap, as the valence and conduction bands overlap, by at least 0.14 eV.", "With spin–orbit coupling it has no gap, as the valence and conduction bands overlap by at least 0.12 eV. Without it there is none, as they overlap by at least 0.14 eV. The two overlaps come from different k-points, so a change in them needn't all be the coupling's.", "The crystal comes out as a metal with its U, which suits insulators: a U favours moments, and an order of charges or orbitals that would open a gap can be missed."]}, "run_times": {"relaxation_and_ground_state": ["The learned potential PET-MAD, first guess at the structure, which DFT may not use (18 atoms): 19 s on 4 vCPUs (AMD EPYC).", "r²SCAN+U single point, 29 runs: from 18 s (18 atoms, 36 k-points, spin-polarised) to 2.7 min (18 atoms, 96 k-points, spin-polarised, light settings) on 16 vCPUs (Intel Xeon), summing to 28 min.", "r²SCAN+U search for the lowest filling of the orbitals, 2 runs (18 atoms, 12 k-points, spin-polarised, light settings): 4.0 to 5.3 min each on 4 vCPUs (Intel Xeon).", "r²SCAN+U search for the lowest filling of the orbitals (36 atoms, 8 k-points, spin-polarised, light settings): 13 s on 16 vCPUs (Intel Xeon).", "r²SCAN+U relaxation, 8 runs: from 89 s (18 atoms, 72 k-points, spin-polarised, 6 steps) to 10 min (36 atoms, 240 k-points, spin-polarised, 3 steps) on 16 vCPUs (Intel Xeon), summing to 45 min.", "r²SCAN+U single point with band energies, 2 runs (36 atoms, 240 k-points, spin-polarised): 6.3 min (bands at 38 k-points) and 15 min (bands at 259 k-points) on 16 vCPUs (Intel Xeon).", "r²SCAN+U single point with density of states (36 atoms, 48 k-points, 384-point k-mesh for the density of states, spin-polarised): 8.1 min on 16 vCPUs (Intel Xeon).", "r²SCAN+U+SOC single point with density of states (36 atoms, 48 k-points, 384-point k-mesh for the density of states): 13 min on 16 vCPUs (Intel Xeon).", "r²SCAN+U+SOC single point with band energies (36 atoms, 48 k-points, bands at 15 k-points): 5.7 min on 16 vCPUs (Intel Xeon).", "Together these used 33 vCPU-hours."]}}